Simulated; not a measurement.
{"material": "amorphous MgO on In₂AsP", "family": "amorphous insulators on silicon, germanium and other cubic channels", "design": {"channel": "In2AsP", "host": "Mg", "guest": null, "share": 0.4, "nitrogen": 0}, "what": "one periodic stack of amorphous MgO and In₂AsP(001), with two interfaces", "formula": "In48Mg95As20O107P20", "method": "A stack is periodic, with two abrupt interfaces on In₂AsP(001), and has no native oxide, interlayer, hydrogen or fixed charge. Both of the channel's faces end in In. The insulator has just enough extra anions to take the electrons of the faces' cut bonds. The channel is an unstrained, ordered cell of eight atoms, and not a random alloy. The insulator was melted and quenched between the faces by the learned potential PET-MAD, with every mass set to 25 u, under restraints that keep the channel whole, its back bonds free of anions, the anions apart and the film unpolarised. Then r²SCAN relaxed it for up to about eight steps at one k-point, with the channel's inner planes held, and lined up the two sides by the potentials at their atoms. The insulator's edges are medians over 6 cells of the glass alone, which PET-MAD quenched and r²SCAN relaxed. They are from PBE0 with 1/ε∞ of exact exchange, in one snapshot of PET-MAD's zero-point and 300 K vibrations. The channel's edges are HSE06's at r²SCAN's lattice, with the valence edge raised as spin–orbit coupling raises r²SCAN's. The code is our DFT code, but for the channel's lattice and spin–orbit shift and the glass's ε∞, which are VASP's.", "check_against_measurements": {"summary": "This method failed its check, against internal photoemission from one group on 12 channels and photoemission from seven groups on silicon. Between channels, a change in the insulator's conduction edge over the channel's valence edge was 0.68 eV off (root mean square), where 0.5 was allowed and predicting no change gives 0.70. A change of insulator was 0.69 eV off for electrons, against 0.64, and 0.87 for holes, against 0.92. Without silica, both were about twice as far off as predicting no change. Against internal photoemission, the conduction edges of insulators other than silica lay 0.5 eV too low on silicon, on average, and 0.5 eV too high on germanium. Barriers for holes were 0.7 eV too high on average, and Al₂O₃'s and HfO₂'s on silicon 0.9 to 2.3 eV too high. Nine of the alloy channels weren't compared, SiGe among them. The channel's gap, which the barrier for electrons subtracts, is unchecked, as are the density, the permittivity and the bonds.", "properties": {}}, "caveats": ["The potential feels no long-range field, and it sets where the ions near the interface end up, and so the interface's dipole. Melting eight pairs again in r²SCAN moved their mean barriers by up to 0.7 eV, and the standard errors leave that out.", "A stack has a gap if r²SCAN gives it over 0.3 eV at its one k-point. The others are averaged in, and the mean is unsound if they are the majority.", "By our own rule, a cell is partly crystallised if its cations' strongest Bragg peak is over half a perfect crystal's. Glassy ones have 0.15 to 0.4 of it, and some lie between.", "The hybrid's gaps of these glasses can miss those of real films by about 2 eV either way. Silica's is 9.9 eV against a measured 8.9 (Afanas'ev and Stesmans, 2000)."], "this_stack": {"electron_barrier_ev": 2.559, "hole_barrier_ev": 2.358, "r2scan_gap_at_one_k_point_ev": 1.473}, "mean_of_all_stacks": {"electron_barrier_ev": 2.542, "hole_barrier_ev": 2.375, "percent_with_a_gap": 100.0}, "partly_crystallised": false, "strongest_bragg_peak_of_the_cations": 0.178, "mean_atom_of_the_channel_faces": {"bonds_to_insulator_anions": 2.312, "bonds_to_insulator_cations": 0.812, "bonds_along_the_face": 0.0, "share_with_under_four_bonds": 0.0}, "largest_force_left_ev_angstrom": 0.067, "quench_ps": 14.1, "structure_from_learned_potential": {"lattice_angstrom": [[12.012, 0.0, 0.0], [0.0, 12.012, 0.0], [0.0, 0.0, 33.667]], "sites_fractional": [["In", 0.9991, 0.9937, 0.4518], ["In", 0.2174, 0.2455, 0.4517], ["In", 0.0144, 0.5141, 0.4368], ["In", 0.2377, 0.7353, 0.4456], ["In", 0.5186, 0.0285, 0.436], ["In", 0.6908, 0.2721, 0.4562], ["In", 0.5609, 0.5291, 0.4463], ["In", 0.775, 0.7872, 0.4461], ["P", 0.1244, 0.3703, 0.3989], ["As", 0.3696, 0.1495, 0.4023], ["P", 0.1319, 0.8809, 0.4019], ["As", 0.3884, 0.6226, 0.4072], ["P", 0.6365, 0.3866, 0.3962], ["As", 0.8707, 0.1406, 0.4121], ["P", 0.6342, 0.8862, 0.3997], ["As", 0.8779, 0.64, 0.399], ["In", 0.9971, 0.2436, 0.3576], ["In", 0.2503, 0.0053, 0.3573], ["In", 0.0138, 0.7591, 0.3558], ["In", 0.2525, 0.5022, 0.3578], ["In", 0.5086, 0.2585, 0.3552], ["In", 0.7589, 0.0148, 0.3577], ["In", 0.5069, 0.7536, 0.3578], ["In", 0.7589, 0.5108, 0.3539], ["P", 0.125, 0.125, 0.3122], ["As", 0.375, 0.375, 0.3122], ["P", 0.125, 0.625, 0.3122], ["As", 0.375, 0.875, 0.3122], ["P", 0.625, 0.125, 0.3122], ["As", 0.875, 0.375, 0.3122], ["P", 0.625, 0.625, 0.3122], ["As", 0.875, 0.875, 0.3122], ["In", 0.004, 0.0, 0.2676], ["In", 0.246, 0.25, 0.2676], ["In", 0.004, 0.5, 0.2676], ["In", 0.246, 0.75, 0.2676], ["In", 0.504, 0.0, 0.2676], ["In", 0.746, 0.25, 0.2676], ["In", 0.504, 0.5, 0.2676], ["In", 0.746, 0.75, 0.2676], ["P", 0.125, 0.375, 0.223], ["As", 0.375, 0.125, 0.223], ["P", 0.125, 0.875, 0.223], ["As", 0.375, 0.625, 0.223], ["P", 0.625, 0.375, 0.223], ["As", 0.875, 0.125, 0.223], ["P", 0.625, 0.875, 0.223], ["As", 0.875, 0.625, 0.223], ["In", 0.004, 0.25, 0.1784], ["In", 0.246, 0.0, 0.1784], ["In", 0.004, 0.75, 0.1784], ["In", 0.246, 0.5, 0.1784], ["In", 0.504, 0.25, 0.1784], ["In", 0.746, 0.0, 0.1784], ["In", 0.504, 0.75, 0.1784], ["In", 0.746, 0.5, 0.1784], ["P", 0.125, 0.125, 0.1338], ["As", 0.375, 0.375, 0.1338], ["P", 0.125, 0.625, 0.1338], ["As", 0.375, 0.875, 0.1338], ["P", 0.625, 0.125, 0.1338], ["As", 0.875, 0.375, 0.1338], ["P", 0.625, 0.625, 0.1338], ["As", 0.875, 0.875, 0.1338], ["In", 0.0059, 0.0006, 0.0901], ["In", 0.242, 0.2548, 0.0879], ["In", 0.0064, 0.4987, 0.0888], ["In", 0.2442, 0.7527, 0.0869], ["In", 0.496, 0.008, 0.0874], ["In", 0.7423, 0.251, 0.0901], ["In", 0.4963, 0.5084, 0.0887], ["In", 0.7441, 0.7514, 0.0905], ["P", 0.1175, 0.3743, 0.0397], ["As", 0.3685, 0.1373, 0.0409], ["P", 0.1194, 0.8812, 0.0412], ["As", 0.3802, 0.6388, 0.0385], ["P", 0.6165, 0.3746, 0.0466], ["As", 0.878, 0.1287, 0.0464], ["P", 0.6254, 0.8783, 0.0462], ["As", 0.8801, 0.6314, 0.0451], ["In", 0.0009, 0.2345, 0.9943], ["In", 0.2378, 0.0063, 0.9944], ["In", 0.9636, 0.7895, 0.9995], ["In", 0.247, 0.5054, 0.9992], ["In", 0.4802, 0.2864, 0.9959], ["In", 0.7491, 0.0033, 0.0034], ["In", 0.5517, 0.7407, 0.9957], ["In", 0.7479, 0.4987, 0.0082], ["O", 0.1244, 0.614, 0.4716], ["O", 0.5046, 0.2579, 0.7542], ["O", 0.2925, 0.7703, 0.8994], ["O", 0.9075, 0.501, 0.888], ["Mg", 0.7617, 0.054, 0.5138], ["Mg", 0.2005, 0.8195, 0.5601], ["Mg", 0.1373, 0.4093, 0.7809], ["Mg", 0.1216, 0.5344, 0.6259], ["Mg", 0.7224, 0.1101, 0.8299], ["Mg", 0.8821, 0.8605, 0.5295], ["Mg", 0.7742, 0.8093, 0.7344], ["O", 0.4721, 0.8433, 0.7671], ["O", 0.5614, 0.7514, 0.5415], ["O", 0.9383, 0.0974, 0.7127], ["Mg", 0.7065, 0.6938, 0.5209], ["Mg", 0.6155, 0.7189, 0.6536], ["O", 0.0911, 0.3626, 0.9238], ["O", 0.9297, 0.362, 0.6963], ["Mg", 0.51, 0.109, 0.5229], ["O", 0.2095, 0.8197, 0.4978], ["Mg", 0.2175, 0.0651, 0.8099], ["O", 0.9578, 0.8693, 0.6572], ["Mg", 0.8646, 0.0168, 0.7622], ["O", 0.8826, 0.4597, 0.5791], ["O", 0.7391, 0.1314, 0.5663], ["O", 0.9585, 0.3928, 0.7939], ["O", 0.5137, 0.7922, 0.8538], ["O", 0.7417, 0.0464, 0.6418], ["O", 0.6669, 0.6539, 0.4654], ["Mg", 0.2926, 0.1186, 0.6704], ["O", 0.7546, 0.7639, 0.6775], ["Mg", 0.8285, 0.2954, 0.5703], ["O", 0.1467, 0.2708, 0.7465], ["Mg", 0.7178, 0.5033, 0.6006], ["O", 0.1493, 0.4025, 0.8427], ["O", 0.095, 0.503, 0.7317], ["O", 0.5399, 0.8259, 0.9402], ["Mg", 0.2729, 0.3336, 0.6431], ["Mg", 0.781, 0.5929, 0.8701], ["Mg", 0.6677, 0.9773, 0.5928], ["Mg", 0.33, 0.1255, 0.8729], ["O", 0.7122, 0.7453, 0.7846], ["Mg", 0.5611, 0.885, 0.5111], ["Mg", 0.8162, 0.8302, 0.8197], ["Mg", 0.8479, 0.5046, 0.5234], ["Mg", 0.3215, 0.2839, 0.7514], ["Mg", 0.3159, 0.5637, 0.5811], ["Mg", 0.6991, 0.4139, 0.6924], ["O", 0.9195, 0.8518, 0.7659], ["O", 0.5708, 0.0622, 0.8117], ["O", 0.8377, 0.8839, 0.9726], ["O", 0.9863, 0.4419, 0.493], ["Mg", 0.0425, 0.7366, 0.4996], ["Mg", 0.4829, 0.5303, 0.6564], ["O", 0.7788, 0.4983, 0.6539], ["Mg", 0.0898, 0.1243, 0.7366], ["O", 0.3927, 0.9726, 0.9721], ["O", 0.0949, 0.8723, 0.8378], ["O", 0.5047, 0.2226, 0.631], ["O", 0.2066, 0.6399, 0.6559], ["Mg", 0.9537, 0.2274, 0.8055], ["O", 0.5754, 0.8653, 0.6292], ["O", 0.5144, 0.5773, 0.793], ["O", 0.4382, 0.4827, 0.5499], ["Mg", 0.3958, 0.1431, 0.597], ["O", 0.3418, 0.3771, 0.9686], ["Mg", 0.2004, 0.617, 0.7135], ["O", 0.5033, 0.3265, 0.8501], ["Mg", 0.3202, 0.3589, 0.8373], ["O", 0.9906, 0.734, 0.9416], ["Mg", 0.3314, 0.8554, 0.7978], ["O", 0.7329, 0.4269, 0.7495], ["O", 0.3279, 0.262, 0.6926], ["O", 0.7267, 0.8797, 0.5022], ["O", 0.1646, 0.0393, 0.6922], ["O", 0.6293, 0.5971, 0.9779], ["O", 0.4328, 0.9828, 0.4879], ["O", 0.3198, 0.1949, 0.8144], ["Mg", 0.4939, 0.5219, 0.7354], ["Mg", 0.497, 0.2522, 0.6918], ["O", 0.1496, 0.5535, 0.5672], ["Mg", 0.8026, 0.8855, 0.6456], ["Mg", 0.866, 0.0853, 0.6007], ["O", 0.2943, 0.2755, 0.895], ["Mg", 0.0871, 0.0412, 0.9249], ["O", 0.1066, 0.62, 0.881], ["Mg", 0.8495, 0.6323, 0.6735], ["Mg", 0.3724, 0.8506, 0.9376], ["Mg", 0.565, 0.218, 0.8893], ["Mg", 0.7348, 0.5858, 0.7714], ["Mg", 0.3801, 0.677, 0.8656], ["Mg", 0.0104, 0.5076, 0.8398], ["O", 0.1681, 0.5784, 0.9525], ["Mg", 0.2233, 0.8957, 0.7129], ["O", 0.7701, 0.4099, 0.9553], ["O", 0.1608, 0.0865, 0.8729], ["O", 0.4406, 0.2348, 0.5491], ["O", 0.6864, 0.5426, 0.5418], ["O", 0.2338, 0.1902, 0.6162], ["O", 0.2893, 0.7058, 0.8171], ["Mg", 0.0166, 0.0122, 0.6707], ["O", 0.5488, 0.3794, 0.4829], ["Mg", 0.4656, 0.9463, 0.6636], ["Mg", 0.1308, 0.7096, 0.8347], ["O", 0.8908, 0.2195, 0.9466], ["Mg", 0.4843, 0.3567, 0.5944], ["Mg", 0.4829, 0.204, 0.8067], ["O", 0.1821, 0.9142, 0.9385], ["Mg", 0.0094, 0.5769, 0.925], ["Mg", 0.991, 0.6975, 0.753], ["O", 0.9268, 0.0297, 0.5107], ["O", 0.5377, 0.9837, 0.5582], ["Mg", 0.2183, 0.2817, 0.9474], ["Mg", 0.9272, 0.3504, 0.9102], ["O", 0.9479, 0.9908, 0.9019], ["O", 0.1392, 0.1449, 0.9677], ["Mg", 0.7973, 0.3816, 0.8024], ["Mg", 0.9752, 0.6341, 0.575], ["Mg", 0.4004, 0.3619, 0.514], ["Mg", 0.7235, 0.2477, 0.9482], ["O", 0.7325, 0.5105, 0.8242], ["O", 0.9374, 0.8323, 0.4695], ["Mg", 0.0669, 0.2334, 0.6066], ["Mg", 0.1979, 0.491, 0.8941], ["O", 0.8628, 0.6189, 0.732], ["Mg", 0.6192, 0.7448, 0.8952], ["O", 0.5363, 0.417, 0.6926], ["Mg", 0.6351, 0.4847, 0.9351], ["O", 0.5159, 0.0517, 0.7036], ["O", 0.833, 0.9132, 0.5857], ["O", 0.0204, 0.6344, 0.8038], ["Mg", 0.6749, 0.0672, 0.6935], ["Mg", 0.9155, 0.4147, 0.6385], ["O", 0.1154, 0.7656, 0.7205], ["Mg", 0.5293, 0.0148, 0.9466], ["O", 0.2008, 0.9943, 0.5514], ["O", 0.3551, 0.8385, 0.6851], ["Mg", 0.1999, 0.0167, 0.6089], ["Mg", 0.5387, 0.604, 0.5607], ["Mg", 0.4788, 0.8363, 0.5826], ["Mg", 0.5594, 0.9835, 0.757], ["O", 0.8375, 0.9958, 0.8242], ["Mg", 0.0721, 0.8975, 0.7799], ["Mg", 0.1552, 0.7311, 0.9272], ["O", 0.1456, 0.099, 0.4776], ["Mg", 0.0718, 0.7506, 0.6608], ["O", 0.9613, 0.2276, 0.8644], ["Mg", 0.9276, 0.4676, 0.7403], ["O", 0.8762, 0.6687, 0.5262], ["Mg", 0.4945, 0.9612, 0.8508], ["O", 0.3565, 0.0135, 0.629], ["Mg", 0.668, 0.2703, 0.7511], ["Mg", 0.8826, 0.8446, 0.9165], ["Mg", 0.5574, 0.7382, 0.8006], ["O", 0.6298, 0.1192, 0.4797], ["O", 0.2231, 0.9473, 0.7677], ["Mg", 0.6371, 0.3925, 0.5315], ["O", 0.9987, 0.232, 0.5511], ["O", 0.4807, 0.0771, 0.8947], ["O", 0.1061, 0.3761, 0.6414], ["O", 0.7845, 0.3293, 0.5079], ["O", 0.5816, 0.5966, 0.6158], ["Mg", 0.2643, 0.9775, 0.4984], ["O", 0.0413, 0.0799, 0.7919], ["O", 0.72, 0.9712, 0.7377], ["O", 0.3072, 0.4201, 0.7834], ["O", 0.7195, 0.1818, 0.8862], ["Mg", 0.4323, 0.7431, 0.7217], ["Mg", 0.0025, 0.8899, 0.601], ["O", 0.1591, 0.8546, 0.6204], ["Mg", 0.4126, 0.3849, 0.9106], ["O", 0.8782, 0.2465, 0.625], ["O", 0.6583, 0.3505, 0.5874], ["Mg", 0.1221, 0.2626, 0.8736], ["Mg", 0.8671, 0.1292, 0.8983], ["Mg", 0.9972, 0.0095, 0.8461], ["O", 0.6474, 0.1085, 0.9694], ["O", 0.3475, 0.6102, 0.7344], ["O", 0.3589, 0.5082, 0.8764], ["Mg", 0.8632, 0.2203, 0.6846], ["O", 0.5384, 0.646, 0.6967], ["O", 0.0322, 0.7925, 0.555], ["O", 0.333, 0.9695, 0.8416], ["Mg", 0.5712, 0.4876, 0.8395], ["O", 0.6986, 0.2353, 0.6934], ["Mg", 0.2161, 0.9094, 0.8763], ["Mg", 0.0693, 0.0878, 0.5345], ["O", 0.7831, 0.7636, 0.8769], ["O", 0.5541, 0.3276, 0.937], ["Mg", 0.1412, 0.4821, 0.5139], ["Mg", 0.0916, 0.363, 0.7011], ["Mg", 0.3433, 0.5748, 0.7895], ["Mg", 0.9455, 0.2886, 0.5014], ["O", 0.3658, 0.4535, 0.6237], ["O", 0.2485, 0.3651, 0.4945], ["O", 0.981, 0.6237, 0.635], ["Mg", 0.2893, 0.7693, 0.6379], ["O", 0.3448, 0.7355, 0.5842], ["O", 0.6185, 0.577, 0.889], ["Mg", 0.6675, 0.2095, 0.6203], ["O", 0.0285, 0.0593, 0.6116], ["O", 0.7829, 0.2205, 0.7917]]}, "structure_after_r2scan": {"lattice_angstrom": [[12.012, 0.0, 0.0], [0.0, 12.012, 0.0], [0.0, 0.0, 33.667]], "sites_fractional": [["In", 0.9925, 0.9821, 0.4537], ["In", 0.2082, 0.2337, 0.4527], ["In", 0.0081, 0.505, 0.438], ["In", 0.2309, 0.7256, 0.447], ["In", 0.5121, 0.0201, 0.4374], ["In", 0.6844, 0.2604, 0.4572], ["In", 0.5548, 0.5161, 0.4475], ["In", 0.767, 0.7771, 0.4476], ["P", 0.1208, 0.3638, 0.3996], ["As", 0.366, 0.1448, 0.4034], ["P", 0.1287, 0.8754, 0.4029], ["As", 0.3847, 0.6167, 0.4083], ["P", 0.6357, 0.3788, 0.397], ["As", 0.8673, 0.1326, 0.413], ["P", 0.6305, 0.8807, 0.4003], ["As", 0.8745, 0.6343, 0.4], ["In", 0.9925, 0.2395, 0.3583], ["In", 0.2473, 0.0012, 0.3582], ["In", 0.0102, 0.755, 0.3567], ["In", 0.2493, 0.4984, 0.3588], ["In", 0.5049, 0.2546, 0.3562], ["In", 0.7548, 0.0104, 0.3585], ["In", 0.5032, 0.7492, 0.3586], ["In", 0.7556, 0.5068, 0.3548], ["P", 0.125, 0.125, 0.3122], ["As", 0.375, 0.375, 0.3122], ["P", 0.125, 0.625, 0.3122], ["As", 0.375, 0.875, 0.3122], ["P", 0.625, 0.125, 0.3122], ["As", 0.875, 0.375, 0.3122], ["P", 0.625, 0.625, 0.3122], ["As", 0.875, 0.875, 0.3122], ["In", 0.004, 0.0, 0.2676], ["In", 0.246, 0.25, 0.2676], ["In", 0.004, 0.5, 0.2676], ["In", 0.246, 0.75, 0.2676], ["In", 0.504, 0.0, 0.2676], ["In", 0.746, 0.25, 0.2676], ["In", 0.504, 0.5, 0.2676], ["In", 0.746, 0.75, 0.2676], ["P", 0.125, 0.375, 0.223], ["As", 0.375, 0.125, 0.223], ["P", 0.125, 0.875, 0.223], ["As", 0.375, 0.625, 0.223], ["P", 0.625, 0.375, 0.223], ["As", 0.875, 0.125, 0.223], ["P", 0.625, 0.875, 0.223], ["As", 0.875, 0.625, 0.223], ["In", 0.004, 0.25, 0.1784], ["In", 0.246, 0.0, 0.1784], ["In", 0.004, 0.75, 0.1784], ["In", 0.246, 0.5, 0.1784], ["In", 0.504, 0.25, 0.1784], ["In", 0.746, 0.0, 0.1784], ["In", 0.504, 0.75, 0.1784], ["In", 0.746, 0.5, 0.1784], ["P", 0.125, 0.125, 0.1338], ["As", 0.375, 0.375, 0.1338], ["P", 0.125, 0.625, 0.1338], ["As", 0.375, 0.875, 0.1338], ["P", 0.625, 0.125, 0.1338], ["As", 0.875, 0.375, 0.1338], ["P", 0.625, 0.625, 0.1338], ["As", 0.875, 0.875, 0.1338], ["In", 0.0042, 0.0021, 0.0895], ["In", 0.2444, 0.2509, 0.0871], ["In", 0.0098, 0.4952, 0.0889], ["In", 0.247, 0.748, 0.0866], ["In", 0.4959, 0.0067, 0.0869], ["In", 0.7455, 0.247, 0.0897], ["In", 0.4973, 0.5061, 0.0879], ["In", 0.747, 0.7474, 0.0905], ["P", 0.1155, 0.3669, 0.0409], ["As", 0.3633, 0.1247, 0.0395], ["P", 0.1139, 0.8715, 0.0433], ["As", 0.3801, 0.6335, 0.0369], ["P", 0.6134, 0.3657, 0.0471], ["As", 0.8808, 0.1305, 0.0444], ["P", 0.6263, 0.8738, 0.0476], ["As", 0.8777, 0.6214, 0.0455], ["In", 0.9988, 0.2318, 0.9877], ["In", 0.2285, 0.9838, 0.993], ["In", 0.9583, 0.7822, 0.001], ["In", 0.2448, 0.4927, 0.9998], ["In", 0.4776, 0.2729, 0.9969], ["In", 0.7484, 0.0006, 0.0043], ["In", 0.5594, 0.7319, 0.9975], ["In", 0.7482, 0.4853, 0.0083], ["O", 0.1182, 0.6038, 0.4724], ["O", 0.4906, 0.245, 0.7559], ["O", 0.2871, 0.7513, 0.9029], ["O", 0.8979, 0.4845, 0.8905], ["Mg", 0.7541, 0.039, 0.5152], ["Mg", 0.189, 0.8066, 0.5619], ["Mg", 0.1199, 0.3953, 0.7827], ["Mg", 0.1083, 0.522, 0.6275], ["Mg", 0.7075, 0.0909, 0.8306], ["Mg", 0.872, 0.8444, 0.5313], ["Mg", 0.7614, 0.7907, 0.7361], ["O", 0.4589, 0.8262, 0.769], ["O", 0.548, 0.7356, 0.5414], ["O", 0.9252, 0.0809, 0.7146], ["Mg", 0.6948, 0.6798, 0.5216], ["Mg", 0.6024, 0.7047, 0.655], ["O", 0.0641, 0.324, 0.9351], ["O", 0.9167, 0.3444, 0.6977], ["Mg", 0.5048, 0.0956, 0.5249], ["O", 0.1993, 0.8091, 0.4991], ["Mg", 0.2022, 0.0478, 0.8122], ["O", 0.9458, 0.8555, 0.6593], ["Mg", 0.8518, 0.9983, 0.7638], ["O", 0.87, 0.4443, 0.5801], ["O", 0.7285, 0.1161, 0.5672], ["O", 0.9467, 0.3752, 0.7961], ["O", 0.5042, 0.7778, 0.8559], ["O", 0.7282, 0.0311, 0.6434], ["O", 0.6592, 0.6426, 0.4655], ["Mg", 0.2798, 0.106, 0.6721], ["O", 0.742, 0.7475, 0.6787], ["Mg", 0.8151, 0.2789, 0.5717], ["O", 0.1318, 0.2562, 0.7483], ["Mg", 0.7071, 0.4883, 0.6017], ["O", 0.1349, 0.3898, 0.849], ["O", 0.079, 0.4887, 0.7332], ["O", 0.5453, 0.813, 0.9416], ["Mg", 0.2592, 0.3211, 0.6446], ["Mg", 0.7705, 0.5746, 0.8718], ["Mg", 0.6554, 0.962, 0.5945], ["Mg", 0.3145, 0.1104, 0.8747], ["O", 0.7001, 0.7268, 0.7867], ["Mg", 0.5504, 0.8701, 0.5117], ["Mg", 0.8056, 0.8119, 0.821], ["Mg", 0.8359, 0.4916, 0.5248], ["Mg", 0.3057, 0.2708, 0.7532], ["Mg", 0.3044, 0.5486, 0.5823], ["Mg", 0.6874, 0.3982, 0.6939], ["O", 0.9063, 0.8332, 0.7679], ["O", 0.5546, 0.0467, 0.8134], ["O", 0.8319, 0.8748, 0.9743], ["O", 0.977, 0.4329, 0.4938], ["Mg", 0.035, 0.7262, 0.5004], ["Mg", 0.471, 0.5158, 0.6574], ["O", 0.7671, 0.4814, 0.6551], ["Mg", 0.0767, 0.109, 0.7387], ["O", 0.3843, 0.9433, 0.9741], ["O", 0.0867, 0.8559, 0.838], ["O", 0.4906, 0.2097, 0.6324], ["O", 0.192, 0.6263, 0.6585], ["Mg", 0.9411, 0.209, 0.8077], ["O", 0.5619, 0.8499, 0.6304], ["O", 0.5023, 0.561, 0.7949], ["O", 0.4262, 0.4681, 0.5507], ["Mg", 0.381, 0.1308, 0.5983], ["O", 0.3381, 0.3631, 0.9699], ["Mg", 0.1869, 0.602, 0.7159], ["O", 0.488, 0.3097, 0.8528], ["Mg", 0.3026, 0.3406, 0.8395], ["O", 0.9805, 0.7172, 0.9448], ["Mg", 0.3179, 0.8409, 0.7992], ["O", 0.723, 0.409, 0.7513], ["O", 0.3136, 0.2501, 0.6943], ["O", 0.717, 0.8655, 0.5031], ["O", 0.152, 0.0257, 0.6937], ["O", 0.6293, 0.5846, 0.9791], ["O", 0.4249, 0.9701, 0.4881], ["O", 0.3054, 0.1787, 0.8166], ["Mg", 0.4816, 0.508, 0.7367], ["Mg", 0.4824, 0.24, 0.6934], ["O", 0.1377, 0.541, 0.5685], ["Mg", 0.7907, 0.8703, 0.6475], ["Mg", 0.8532, 0.0699, 0.6027], ["O", 0.2796, 0.2624, 0.8973], ["Mg", 0.0731, 0.0248, 0.9259], ["O", 0.0941, 0.6122, 0.883], ["Mg", 0.8365, 0.6159, 0.6747], ["Mg", 0.3808, 0.8219, 0.9389], ["Mg", 0.5515, 0.1995, 0.8903], ["Mg", 0.722, 0.5677, 0.7738], ["Mg", 0.3731, 0.6647, 0.8663], ["Mg", 0.997, 0.4898, 0.8423], ["O", 0.1625, 0.5564, 0.9517], ["Mg", 0.2125, 0.8828, 0.7143], ["O", 0.7638, 0.3924, 0.9553], ["O", 0.1468, 0.0716, 0.8748], ["O", 0.4303, 0.2202, 0.5498], ["O", 0.6742, 0.5278, 0.5422], ["O", 0.2205, 0.1777, 0.6177], ["O", 0.2778, 0.6906, 0.8192], ["Mg", 0.0042, 0.9981, 0.6724], ["O", 0.54, 0.3655, 0.4834], ["Mg", 0.4516, 0.9311, 0.6648], ["Mg", 0.1177, 0.6939, 0.8353], ["O", 0.8702, 0.1933, 0.9475], ["Mg", 0.4724, 0.3428, 0.5956], ["Mg", 0.4675, 0.1891, 0.8081], ["O", 0.1612, 0.8944, 0.9396], ["Mg", 0.9986, 0.5629, 0.9268], ["Mg", 0.9773, 0.6771, 0.755], ["O", 0.9188, 0.0142, 0.5119], ["O", 0.5282, 0.9671, 0.5588], ["Mg", 0.2149, 0.2641, 0.9507], ["Mg", 0.9034, 0.333, 0.9129], ["O", 0.9357, 0.9724, 0.9023], ["O", 0.1359, 0.1243, 0.9687], ["Mg", 0.7854, 0.3627, 0.8044], ["Mg", 0.964, 0.6207, 0.5759], ["Mg", 0.3904, 0.3476, 0.5147], ["Mg", 0.7091, 0.2296, 0.9488], ["O", 0.7201, 0.491, 0.8265], ["O", 0.9303, 0.8204, 0.4699], ["Mg", 0.0541, 0.2188, 0.6083], ["Mg", 0.197, 0.4931, 0.8934], ["O", 0.8479, 0.602, 0.7335], ["Mg", 0.6142, 0.7299, 0.8957], ["O", 0.525, 0.4032, 0.694], ["Mg", 0.6261, 0.4697, 0.937], ["O", 0.5015, 0.0356, 0.7054], ["O", 0.8212, 0.8976, 0.5872], ["O", 0.0082, 0.6146, 0.8056], ["Mg", 0.6603, 0.0503, 0.6953], ["Mg", 0.9036, 0.3976, 0.6398], ["O", 0.1027, 0.7529, 0.7241], ["Mg", 0.5186, 1.0, 0.9494], ["O", 0.1911, 0.9814, 0.5529], ["O", 0.3418, 0.823, 0.6864], ["Mg", 0.1875, 0.002, 0.6107], ["Mg", 0.5272, 0.5888, 0.5617], ["Mg", 0.4677, 0.82, 0.5835], ["Mg", 0.5445, 0.9666, 0.7584], ["O", 0.824, 0.9781, 0.8259], ["Mg", 0.062, 0.8765, 0.7791], ["Mg", 0.1457, 0.7178, 0.9297], ["O", 0.1383, 0.0869, 0.4788], ["Mg", 0.0587, 0.7367, 0.6632], ["O", 0.9451, 0.2155, 0.8665], ["Mg", 0.911, 0.4489, 0.7418], ["O", 0.8639, 0.6562, 0.527], ["Mg", 0.4802, 0.9468, 0.8529], ["O", 0.3438, 0.0009, 0.6305], ["Mg", 0.6545, 0.254, 0.7526], ["Mg", 0.8736, 0.8272, 0.9182], ["Mg", 0.5455, 0.7227, 0.8021], ["O", 0.6233, 0.1074, 0.4808], ["O", 0.2121, 0.9337, 0.7689], ["Mg", 0.6261, 0.3773, 0.5326], ["O", 0.9889, 0.2185, 0.5525], ["O", 0.4645, 0.0615, 0.8978], ["O", 0.0922, 0.3636, 0.6428], ["O", 0.7755, 0.3168, 0.509], ["O", 0.5704, 0.5813, 0.6168], ["Mg", 0.256, 0.9663, 0.5], ["O", 0.0271, 0.0624, 0.7935], ["O", 0.7062, 0.9534, 0.7395], ["O", 0.2876, 0.4048, 0.7865], ["O", 0.704, 0.1605, 0.8868], ["Mg", 0.4179, 0.7276, 0.7233], ["Mg", 0.9903, 0.8745, 0.6028], ["O", 0.1469, 0.8398, 0.6218], ["Mg", 0.4043, 0.369, 0.9106], ["O", 0.8662, 0.2301, 0.6263], ["O", 0.6467, 0.3351, 0.5885], ["Mg", 0.1048, 0.2472, 0.8784], ["Mg", 0.8529, 0.1095, 0.8981], ["Mg", 0.9851, 0.9873, 0.8466], ["O", 0.6316, 0.0979, 0.9729], ["O", 0.3344, 0.5935, 0.7365], ["O", 0.3544, 0.496, 0.8767], ["Mg", 0.85, 0.2034, 0.6862], ["O", 0.5243, 0.6319, 0.6978], ["O", 0.0212, 0.7794, 0.556], ["O", 0.3199, 0.9527, 0.8438], ["Mg", 0.5572, 0.4717, 0.8417], ["O", 0.6845, 0.2193, 0.6945], ["Mg", 0.2059, 0.8908, 0.879], ["Mg", 0.0596, 0.0749, 0.5361], ["O", 0.7764, 0.745, 0.8781], ["O", 0.5467, 0.312, 0.9379], ["Mg", 0.1324, 0.4709, 0.5149], ["Mg", 0.078, 0.3487, 0.7027], ["Mg", 0.3309, 0.558, 0.7917], ["Mg", 0.9378, 0.2808, 0.5038], ["O", 0.3537, 0.4394, 0.6249], ["O", 0.2373, 0.3523, 0.4957], ["O", 0.9677, 0.6121, 0.6358], ["Mg", 0.2762, 0.7533, 0.6395], ["O", 0.3329, 0.72, 0.5857], ["O", 0.6085, 0.5619, 0.8911], ["Mg", 0.6543, 0.1961, 0.6232], ["O", 0.0162, 0.0443, 0.6131], ["O", 0.7691, 0.2022, 0.7931]]}, "definitions": "The barrier for holes is the channel's valence edge less the insulator's, and that for electrons is the insulator's conduction edge less the channel's. By our own rule, the glass's valence edge passes over one filled level for every 20 anions, which in oxides usually puts it 0.2 to 0.7 eV under the highest, and with nitrogen can put it further. Its conduction edge passes over up to as many empty levels that are spread over fewer than ten atoms.", "run_times": ["r²SCAN and HSE06 on the channel's crystal in our DFT code (8 atoms): 118 s on 16 vCPUs (AMD EPYC).", "melt, quench and vibrations of the glass with PET-MAD, 6 runs (132 atoms): 2,167 to 2,276 s each on 4 vCPUs (AMD EPYC).", "r²SCAN relaxation of the glass in our DFT code, 6 runs (132 atoms): 111 to 925 s each on 16 vCPUs (AMD EPYC, Intel Xeon).", "levels of the glass in our DFT code, once with HSE06 and twice with dielectric-dependent PBE0, 6 runs (132 atoms): 323 to 548 s each on 16 vCPUs (AMD EPYC).", "melt and quench of the insulator on the channel with PET-MAD, 10 runs (290 atoms): 1,223 to 3,472 s each on 16 vCPUs (AMD EPYC).", "r²SCAN relaxation of the stack in our DFT code, 10 runs (290 atoms): 247 to 987 s each on 16 vCPUs (AMD EPYC, Intel Xeon)."]}